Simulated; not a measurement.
{"fragment": "Cl", "formula": "Cl", "covered_by": "(EtCp)*, 3 in the cell, or 1.9 a nm²", "abbreviations": {"EtCp": "ethylcyclopentadienyl, C7H9"}, "face": "CoSi(100)", "about": "Part of a network of reactions for the thermal atomic layer deposition of CoSi on itself. The slab was cut from the crystal at rev-vdW-DF2's lattice (a = 4.419 Å), and is 7.5 Å thick, with its lowest 50% of atoms held and Co and Si outermost. In rev-vdW-DF2 it had the lowest surface energy, by only 1 to 3%, of 29 endings of 6 low-index faces that aren't polar, each in its smallest cell, at chemical potentials midway between those of the film's equilibria with its two neighbouring solids. In rev-vdW-DF2's tests of this slab with Cl, CO and an adatom, a finer k-mesh than the energies' moved an energy of adsorption by up to 0.008 eV (0.5%), a wider cell (where the site was the same) by 0.005 eV (0.3%), and more held layers by 0.01 eV (0.7%), where the percentages are of those energies' mean size. The clean slab has no moment in rev-vdW-DF2, but r²SCAN+rVV10 has a magnetic state that is 20 meV an atom lower, which isn't used.", "method": "Plane-wave PAW DFT in our DFT code. rev-vdW-DF2 made the structures and vibrations, from starts that learned potentials proposed, and r²SCAN+rVV10, optB88-vdW and RPBE are single points on those structures. optB88-vdW is close kin to rev-vdW-DF2, so their agreement shows little. RPBE has no dispersion, so it binds large fragments too weakly, to the slab and to each other. A star marks what is adsorbed. Energies are electronic, with no zero-point energy unless they say so. PET-MAD ran with D3 dispersion. The slab is Co64Si64, with its lowest 64 atoms held, in a cell of 1.56 nm² by 25 Å, with a dipole correction. Its k-mesh is 2×2 shifted for structures and 2×2 shifted for energies, which are extrapolated from a Gaussian smearing of 0.2 eV. Each energy had a search for lower electronic states. rev-vdW-DF2's also tested for a magnet, and the other methods have spin only where it found one. In a bond or a structure the slab's atoms are marked (s) and the layer's (l), and z is from the slab's highest atom under the layer alone. Atoms count as bonded within 1.22 times the sum of their covalent radii plus 0.1 Å, and hollows of different stacking aren't told apart. Wavenumbers are with the slab held still, so by the reduced mass the stretch of a bond to one of its atoms is too low, by up to about half where that atom is much the lighter. The layer is held still too, so the stretch of a heavy atom's bond to one of its light atoms can be several times too low. The layer's copies are spectators, and whatever the equation names is added to them. Every structure has that same count, which stay whole on the slab but are arranged anew, and its energy is taken against the layer alone, as its own search arranged it, which needn't be the lowest way. What is added can squeeze the spectators into the rest of a small cell, which can cost more than on a wide face at this coverage. Only a metal atom that is added, bare or in a complex, may bond to spectators, and not if one of its ligands is their like. Any other bond to one counts as another species, and so as another step. Whether such a layer would form, or last at a process's temperature, isn't tested here.", "the_layer_alone_in_rev-vdW-DF2": {"copies_by_their_bonds": {"C to 1 Co (×2); C to 1 Si": 3}}, "known_errors": ["Against 9 binding energies of H, O and small molecules on Ru, Rh and Ir, derived from measurements, the mean absolute error was 0.33 eV (29% of the mean size) in rev-vdW-DF2, 0.49 (43%) in r²SCAN+rVV10, 0.33 (29%) in optB88-vdW and 0.29 (25%) in RPBE. In rev-vdW-DF2, all of them were too strong. RPBE's error is mostly that of NH₃ and two alkanes, which it binds too weakly or not at all. In rev-vdW-DF2, 7 differences between them of over 0.2 eV (0.61 on average) were 25% off, and 100% had the right sign. So rev-vdW-DF2 missed our pass mark (0.2 eV and 25%, with differences under 50% off and 85% right in sign). Trends between faces are barely tested. No measured case had a halogen, a precursor or a large ligand, or was on Mo or a compound.", "That check is of clean faces. Among spectators only two values were checked, water's binding among O on Ru and CO's barrier to burning among O on Rh (with 0.44 of a layer, against the measured 0.5), and the mean absolute error was 0.18 eV (20% of the mean size) in rev-vdW-DF2, 0.33 (37%) in r²SCAN+rVV10, 0.18 (21%) in optB88-vdW and 0.27 (30%) in RPBE. These are too few for a pass.", "A lower arrangement may exist. A fragment that is no step's reactant has seldom had such a start.", "Of 161 random states and tops on covered faces, a search twice as long from another seed found one lower by over 0.1 eV for 29 (18%), by 1.12 eV at most, and only a higher one for 25. It found one for 1 of the 2 that had none.", "In 14 random cases with no spin in the narrower cells, VASP's r²SCAN+rVV10 gave the saddles' heights over their two ends within 0.008 eV of this program's on average (1.0% of their mean size), and 0.04 eV at worst."], "search": "The learned potential PET-MAD relaxed 72 starts, and then 32 changes to the lowest. Some were set aside, as it bonded to a spectator (7 starts). Another learned potential relaxed the lowest again. DFT relaxed 4 of the proposed structures.", "reaction": "Cl(g) → Cl*", "its_energy_eV": {"covered": {"rev-vdW-DF2": -3.57, "r²SCAN+rVV10": -3.62, "optB88-vdW": -3.6, "RPBE": -3.11, "range": "0.51 eV, 15% of their mean size (0.05 eV without RPBE)", "signs": "agree"}, "clean": {"rev-vdW-DF2": -3.45, "r²SCAN+rVV10": -3.55, "optB88-vdW": -3.41, "RPBE": -3.01}}, "rise_from_the_clean_face_eV": {"rev-vdW-DF2": -0.12, "r²SCAN+rVV10": -0.07, "optB88-vdW": -0.19, "RPBE": -0.1, "range": "0.12 eV, 100% of their mean size (0.12 eV without RPBE)", "signs": "agree"}, "in_rev-vdW-DF2": {"bonded": "Cl to 1 Co", "bonded_on_the_clean_face": "Cl to 1 Co and 1 Si", "bonds_to_the_slab_Å": {"Cl1–Co(s)": [2.23]}, "bader_charge_e": -0.58, "work_function_eV": {"the_layer_alone": 4.06, "with_it": 4.33}, "wavenumbers_cm-1": "56 94 250", "to_the_nearest_spectators_Å": ["Cl1–H(l) 2.69", "Cl1–H(l) 2.88", "Cl1–H(l) 3.42"], "structure_Å": "Cl1 0.00 0.00 2.17; Co(s) 0.04 -0.22 -0.04; H(l) 2.12 1.65 2.07; H(l) -2.76 -0.48 2.82; H(l) -1.79 2.91 2.28"}, "notes": ["Some of the clean face's values are from a cell of another width."], "run_times": ["a search for a fragment's layers with the learned potential PET-MAD (288 atoms): 15,707 s on 16 vCPUs (AMD EPYC).", "anneals by molecular dynamics, and relaxations with a learned potential, and not DFT (176 atoms): 137 s on one shared H100.", "relaxations with a learned potential, and not DFT, 2 runs (176 to 177 atoms): 2 to 3 s each on one shared H100.", "rev-vdW-DF2 relaxation of a slab in our DFT code, 8 runs (176 to 177 atoms): 297 to 999 s each on 16 vCPUs (AMD EPYC, Intel Xeon).", "rev-vdW-DF2 single point on a slab in our DFT code, with a search for lower electronic states, 4 runs (176 to 177 atoms): 99 to 3,667 s each on 16 vCPUs (AMD EPYC, Intel Xeon).", "a search for a fragment's poses with the learned potential PET-MAD (129 atoms): 189 s on 16 vCPUs (Intel Xeon).", "a search for a fragment's poses among spectators with the learned potential PET-MAD (177 atoms): 1,221 s on 16 vCPUs (Intel Xeon).", "r²SCAN+rVV10 single point on a slab in our DFT code, with a search for lower electronic states, 2 runs (176 to 177 atoms): 259 to 273 s each on 16 vCPUs (AMD EPYC).", "optB88-vdW single point on a slab in our DFT code, with a search for lower electronic states, 2 runs (176 to 177 atoms): 64 to 111 s each on 16 vCPUs (AMD EPYC, Intel Xeon).", "RPBE single point on a slab in our DFT code, with a search for lower electronic states, 2 runs (176 to 177 atoms): 43 to 51 s each on 16 vCPUs (AMD EPYC).", "rev-vdW-DF2 force constants of an adsorbate by finite differences in our DFT code (177 atoms): 154 s on 16 vCPUs (AMD EPYC)."]}